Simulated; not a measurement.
{"material": "amorphous SiO₂/largely crystalline HfO₂ with an oxide layer of 50% Pr and 50% Zr", "family": "dipole layers between amorphous silica and largely crystalline hafnia", "design": {"dopant": "Zr", "codopant": "Pr", "share": 50}, "added_cations_1e14_per_cm2": {"Pr": 3.63, "Zr": 3.63}, "method": "Learned potentials made this structure. NEP89 quenched the two films, and PET-MAD relaxed them, and then, with every mass set to 25 u, melted the middle of the stack at 5000 K, held it at 3200 K for 4.5 ps, cooled it to 1400 K in 9 ps and then to 100 K, and relaxed it. r²SCAN in our DFT code at 500 eV (PAW, Γ point, dipole correction) then relaxed it for up to 12 steps, towards 0.12 eV/Å. Atoms tagged 0 stayed where the potentials put them, and those tagged 2 moved as one body. The undoped stacks' and crystalline oxides' values were calculated beforehand in our DFT code, with the same PAW files. A threshold shift is the vacuum step of a blank, which is the same stack with a layer of HfO₂, less this stack's. The learned potential is poor for open 4f shells, so it melted La in place of Pr, and only the DFT relaxation tells the two apart. There Pr is trivalent, with its 4f electrons held in the core, so their levels are left out of the gap.", "check_against_measurements": "This method missed its check: for six elements, differences between mean shifts were 0.32 V off, where 0.25 was allowed and predicting no change gives 0.44. That supports a large change's direction, and not its size. The other quantities are unchecked. No measured shift was compared for Pr. No measured shift was compared for Zr.", "limits": "There is no silicon channel, gate metal or fixed charge, and the layer was put at the interface by hand. The potentials have no explicit long-range electrostatics. PET-MAD's energies favour large dipoles more than r²SCAN's do, so it probably exaggerates differences between layers. The slab's free faces can set its gap. The melt's height is fixed by an assumed volume for each oxide, which the added thickness mostly repeats.", "note": "This is one small glass. Its step scatters from glass to glass by 0.6 to 1.2 V, depending on the layer, so only the mean of many is a prediction. A state's shares are as our DFT code divides it among the atoms, and another division would give other shares.", "caution": "Some of these results are doubtful; see the notes after them.", "zero_of_the_shifts": "The blank only adds HfO₂ to HfO₂, which should shift nothing, yet its vacuum step lies 0.26 ± 0.05 V from that of the stack with no layer, for an unknown cause. So the zero of these shifts is unsure by about that much, and those from the blank were mostly more negative than the measured ones.", "threshold_shift_of_all_cells_V": {"mean": -0.477, "standard_error": 0.066, "cells": 127, "mean_from_the_stack_with_no_layer": -0.214}, "r2SCAN": {"vacuum_step_hafnia_less_silica_eV": -0.874, "slab_gap_eV": 4.216, "highest_filled_state_shares": {"O": 0.95, "Si": 0.01, "Hf": 0.02, "Pr": 0.02, "Zr": 0.01}, "lowest_empty_state_shares": {"O": 0.38, "Si": 0.01, "Hf": 0.28, "Pr": 0.02, "Zr": 0.31}, "threshold_shift_V": 0.106, "largest_force_left_eV_per_angstrom": 0.091, "dopants": {"Pr": {"effective_coordination_number": 5.21, "oxygen_bond_angstrom": 2.429, "share_of_its_oxygens_on_Si": 0.63, "share_of_its_oxygens_on_Hf": 0.32}, "Zr": {"effective_coordination_number": 6.12, "oxygen_bond_angstrom": 2.123, "share_of_its_oxygens_on_Si": 0.38, "share_of_its_oxygens_on_Hf": 0.57}}, "Si_O_Si_bridges": 41, "oxygens_on_one_Si": 14, "O_O_bonds": 0}, "structure_from_the_learned_potentials": {"cell_angstrom": [10.5, 10.5, 30.0], "elements": "O Si Si O O Si Si O O Si O O O O O O Si Si O O O O O Si O O O O O Si O O Si Si Si O O O O O Si O Si O O Si O Si O O O O O O Si Si Si O Si O Si O O O O O Si Si Si O O O O O Hf O O O O O Hf O Hf O Hf O O O O Hf O O O O O Hf O Hf Hf O Hf O O Hf Hf O O O O Hf O O Hf O O Hf Hf O Hf Hf O Hf Hf O O O Hf O O O O Hf O Hf O O Hf Hf O O O O O O O O O O Pr Zr Pr Zr O Pr O O O O O O O O Zr Pr O Zr", "tags": "1000100101101101111100110000111110100111001011001001100111001011001001112222122121212212112222211222212112121122122112121111112121122112221111111111111111111111111111", "positions_angstrom": [[5.308, 5.252, 11.805], [0.858, 0.258, 6.883], [0.683, 7.931, 6.536], [0.767, 7.976, 8.166], [3.076, 8.747, 16.532], [5.648, 7.048, 6.79], [1.409, 3.101, 6.948], [4.373, 6.866, 13.772], [6.904, 7.275, 5.738], [4.768, 5.371, 13.402], [10.179, 3.127, 13.114], [8.52, 2.298, 8.411], [7.102, 3.407, 16.382], [8.496, 1.042, 17.13], [2.857, 6.079, 8.255], [0.895, 3.641, 10.882], [3.807, 4.843, 11.291], [5.395, 0.496, 13.841], [9.096, 7.634, 11.218], [2.091, 8.352, 10.044], [10.346, 3.455, 6.69], [1.143, 9.414, 6.001], [5.618, 4.646, 14.531], [9.495, 9.154, 11.56], [4.306, 6.373, 6.134], [8.108, 4.556, 7.189], [7.948, 8.412, 7.822], [8.141, 2.042, 5.938], [8.162, 10.094, 11.755], [7.706, 2.617, 9.778], [9.431, 5.17, 11.655], [0.57, 6.212, 9.913], [8.426, 2.635, 16.767], [8.178, 8.204, 6.202], [6.735, 10.498, 11.064], [1.36, 10.481, 8.406], [1.685, 6.778, 6.008], [2.288, 1.52, 11.036], [6.402, 9.446, 9.85], [10.351, 9.284, 12.893], [8.206, 0.493, 6.491], [6.148, 6.028, 7.938], [9.968, 3.663, 11.599], [6.993, 0.261, 7.586], [4.124, 4.311, 16.918], [10.298, 3.694, 14.639], [1.627, 2.932, 8.536], [8.802, 3.104, 7.014], [10.206, 9.664, 10.185], [5.395, 8.51, 7.519], [6.852, 3.969, 9.44], [8.837, 2.755, 10.925], [3.022, 6.171, 10.837], [9.749, 0.4, 7.006], [2.838, 5.842, 6.661], [2.077, 2.803, 10.105], [9.556, 6.283, 10.49], [0.719, 4.957, 17.139], [6.639, 9.308, 8.255], [1.596, 1.596, 6.315], [0.32, 6.118, 16.003], [2.412, 4.269, 6.376], [5.678, 10.499, 12.285], [6.754, 1.447, 10.334], [9.667, 7.594, 6.012], [8.064, 9.692, 5.496], [2.104, 6.73, 9.627], [0.899, 9.18, 9.257], [7.376, 5.182, 8.507], [8.498, 6.007, 9.309], [9.776, 5.184, 15.02], [3.485, 3.669, 10.25], [4.625, 6.523, 22.692], [4.295, 8.273, 24.503], [3.146, 10.023, 24.077], [7.104, 4.773, 24.457], [5.99, 4.809, 20.845], [9.548, 8.276, 24.5], [7.146, 10.027, 22.497], [5.69, 9.965, 18.927], [0.483, 1.274, 22.971], [0.781, 8.369, 20.854], [5.739, 4.773, 22.978], [8.487, 1.303, 20.015], [3.149, 3.023, 24.075], [1.852, 4.779, 24.453], [3.262, 2.103, 15.808], [7.152, 6.517, 22.495], [6.034, 1.214, 20.832], [7.214, 9.785, 20.336], [4.622, 3.023, 22.684], [4.621, 10.026, 22.692], [9.874, 6.527, 22.687], [1.85, 1.274, 24.443], [9.547, 4.779, 24.503], [2.013, 10.091, 20.323], [1.126, 1.501, 17.211], [8.402, 6.524, 24.08], [5.738, 1.276, 22.982], [9.545, 1.269, 24.499], [8.401, 3.024, 24.085], [6.076, 8.148, 20.818], [1.897, 3.027, 22.491], [2.207, 3.045, 20.466], [4.709, 4.797, 18.927], [7.153, 3.024, 22.499], [8.143, 9.306, 18.515], [9.873, 3.028, 22.695], [8.557, 4.593, 20.437], [10.179, 1.414, 18.861], [9.867, 10.024, 22.682], [7.106, 8.273, 24.449], [10.145, 4.917, 19.148], [1.897, 10.021, 22.49], [1.902, 6.523, 22.49], [7.333, 2.972, 20.414], [7.288, 6.44, 20.346], [4.292, 1.278, 24.503], [4.158, 8.451, 18.2], [3.149, 6.522, 24.078], [3.358, 2.882, 18.732], [4.738, 1.308, 19.149], [2.272, 6.66, 20.365], [8.731, 6.466, 18.785], [0.772, 4.8, 20.861], [0.707, 1.348, 20.715], [0.488, 4.778, 22.976], [0.858, 3.191, 18.95], [1.854, 8.276, 24.447], [5.945, 3.038, 18.978], [0.765, 6.659, 19.065], [8.401, 10.023, 24.079], [7.103, 1.278, 24.458], [9.871, 8.218, 19.179], [3.248, 8.477, 20.188], [4.294, 4.769, 24.498], [0.487, 8.277, 22.972], [5.735, 8.275, 22.979], [6.221, 6.103, 18.606], [5.77, 8.334, 16.951], [3.565, 6.55, 18.65], [1.31, 10.455, 14.903], [0.41, 10.002, 18.879], [9.388, 2.597, 15.43], [9.061, 3.286, 18.115], [6.674, 0.352, 14.819], [3.371, 4.438, 12.876], [5.368, 1.193, 17.07], [7.55, 6.808, 16.628], [5.219, 3.021, 15.761], [9.4, 10.381, 14.726], [2.592, 0.24, 16.381], [1.536, 6.589, 15.111], [2.624, 8.211, 14.096], [4.983, 2.092, 13.812], [3.299, 4.809, 20.461], [1.345, 3.449, 14.991], [3.161, 10.417, 18.477], [9.916, 7.26, 16.665], [3.964, 10.324, 14.294], [8.602, 8.211, 20.715], [3.282, 1.252, 20.673], [2.088, 3.357, 17.029], [2.597, 1.993, 13.332], [8.103, 8.947, 15.8], [6.81, 10.102, 16.942]]}, "structure_after_r2SCAN": {"cell_angstrom": [10.5, 10.5, 30.0], "elements": "O Si Si O O Si Si O O Si O O O O O O Si Si O O O O O Si O O O O O Si O O Si Si Si O O O O O Si O Si O O Si O Si O O O O O O Si Si Si O Si O Si O O O O O Si Si Si O O O O O Hf O O O O O Hf O Hf O Hf O O O O Hf O O O O O Hf O Hf Hf O Hf O O Hf Hf O O O O Hf O O Hf O O Hf Hf O Hf Hf O Hf Hf O O O Hf O O O O Hf O Hf O O Hf Hf O O O O O O O O O O Pr Zr Pr Zr O Pr O O O O O O O O Zr Pr O Zr", "tags": "1000100101101101111100110000111110100111001011001001100111001011001001112222122121212212112222211222212112121122122112121111112121122112221111111111111111111111111111", "positions_angstrom": [[5.285, 5.191, 11.787], [0.858, 0.258, 6.883], [0.683, 7.931, 6.536], [0.767, 7.976, 8.166], [3.043, 8.572, 16.34], [5.648, 7.048, 6.79], [1.409, 3.101, 6.948], [4.351, 6.801, 13.726], [6.904, 7.275, 5.738], [4.752, 5.307, 13.384], [10.151, 3.122, 13.063], [8.52, 2.298, 8.411], [7.094, 3.198, 16.271], [8.47, 0.8, 16.929], [2.857, 6.079, 8.255], [0.891, 3.69, 10.849], [3.782, 4.79, 11.292], [5.37, 0.4, 13.733], [8.995, 7.643, 11.162], [2.098, 8.351, 10.041], [10.346, 3.455, 6.69], [1.143, 9.414, 6.001], [5.62, 4.568, 14.494], [9.476, 9.128, 11.522], [4.306, 6.373, 6.134], [8.108, 4.556, 7.189], [7.948, 8.412, 7.822], [8.141, 2.042, 5.938], [8.184, 10.115, 11.769], [7.707, 2.622, 9.773], [9.424, 5.2, 11.655], [0.556, 6.255, 9.931], [8.406, 2.406, 16.648], [8.178, 8.204, 6.202], [6.757, 10.482, 11.039], [1.36, 10.481, 8.406], [1.685, 6.778, 6.008], [2.188, 1.492, 11.012], [6.449, 9.417, 9.846], [10.38, 9.179, 12.824], [8.206, 0.493, 6.491], [6.148, 6.028, 7.938], [9.967, 3.695, 11.57], [6.993, 0.261, 7.586], [4.101, 4.147, 16.794], [10.253, 3.608, 14.605], [1.627, 2.932, 8.536], [8.802, 3.104, 7.014], [10.186, 9.655, 10.159], [5.395, 8.51, 7.519], [6.852, 3.969, 9.44], [8.848, 2.778, 10.898], [2.995, 6.127, 10.841], [9.749, 0.4, 7.006], [2.838, 5.842, 6.661], [2.048, 2.792, 10.104], [9.534, 6.299, 10.478], [0.751, 4.819, 17.028], [6.639, 9.308, 8.255], [1.596, 1.596, 6.315], [0.32, 6.016, 15.955], [2.412, 4.269, 6.376], [5.642, 10.418, 12.187], [6.776, 1.436, 10.326], [9.667, 7.594, 6.012], [8.064, 9.692, 5.496], [2.102, 6.724, 9.632], [0.899, 9.18, 9.257], [7.376, 5.182, 8.507], [8.517, 5.992, 9.278], [9.677, 5.073, 15.065], [3.473, 3.622, 10.242], [4.694, 6.26, 22.51], [4.364, 8.009, 24.321], [3.216, 9.76, 23.895], [7.173, 4.51, 24.275], [6.03, 4.553, 20.655], [9.617, 8.012, 24.318], [7.216, 9.763, 22.315], [5.719, 9.721, 18.732], [0.552, 1.01, 22.789], [0.85, 8.13, 20.669], [5.809, 4.509, 22.796], [8.521, 1.014, 19.809], [3.219, 2.759, 23.893], [1.921, 4.515, 24.271], [3.256, 1.999, 15.669], [7.222, 6.254, 22.313], [6.087, 0.962, 20.649], [7.265, 9.51, 20.123], [4.692, 2.76, 22.502], [4.69, 9.762, 22.51], [9.943, 6.263, 22.505], [1.919, 1.01, 24.261], [9.616, 4.515, 24.322], [2.054, 9.833, 20.148], [1.166, 1.294, 17.073], [8.472, 6.26, 23.898], [5.807, 1.012, 22.8], [9.614, 1.006, 24.317], [8.47, 2.761, 23.903], [6.128, 7.889, 20.636], [1.966, 2.764, 22.309], [2.258, 2.805, 20.297], [4.752, 4.58, 18.791], [7.222, 2.76, 22.317], [8.127, 8.99, 18.264], [9.942, 2.764, 22.513], [8.59, 4.327, 20.3], [10.247, 1.168, 18.7], [9.936, 9.76, 22.5], [7.175, 8.009, 24.267], [10.168, 4.657, 19.034], [1.966, 9.757, 22.308], [1.971, 6.259, 22.308], [7.371, 2.695, 20.225], [7.337, 6.188, 20.163], [4.361, 1.014, 24.321], [4.165, 8.223, 17.99], [3.218, 6.259, 23.896], [3.404, 2.646, 18.579], [4.763, 1.06, 18.984], [2.328, 6.442, 20.202], [8.756, 6.162, 18.595], [0.821, 4.509, 20.712], [0.759, 1.105, 20.523], [0.557, 4.514, 22.794], [0.903, 2.977, 18.78], [1.923, 8.012, 24.265], [5.98, 2.784, 18.793], [0.791, 6.385, 18.963], [8.47, 9.759, 23.897], [7.172, 1.014, 24.276], [9.927, 7.954, 18.907], [3.309, 8.248, 20.0], [4.363, 4.506, 24.316], [0.556, 8.013, 22.79], [5.804, 8.011, 22.797], [6.247, 5.893, 18.429], [5.755, 8.101, 16.729], [3.591, 6.329, 18.475], [1.345, 10.431, 14.736], [0.434, 9.754, 18.689], [9.376, 2.428, 15.313], [9.083, 3.014, 17.987], [6.679, 0.239, 14.668], [3.352, 4.365, 12.867], [5.285, 0.934, 16.871], [7.597, 6.636, 16.502], [5.21, 2.88, 15.638], [9.376, 10.307, 14.592], [2.661, 0.104, 16.236], [1.411, 6.48, 14.92], [2.572, 8.128, 13.989], [4.96, 1.995, 13.705], [3.341, 4.579, 20.297], [1.305, 3.353, 14.919], [3.179, 10.18, 18.31], [10.015, 7.201, 16.696], [3.948, 10.224, 14.191], [8.659, 7.953, 20.469], [3.328, 0.996, 20.511], [2.107, 3.206, 16.917], [2.535, 1.885, 13.31], [8.093, 8.749, 15.558], [6.795, 9.864, 16.728]]}, "notes_on_the_results": {"known_limit": "Where our DFT code holds a lanthanide's 4f shell in the core, it uses pslibrary's PAW files with an added f projector. That projector was set by agreement with VASP, so a repeat in VASP isn't wholly independent. "}, "run_times": ["melt and quench of 2 cells with the learned potential PET-MAD, 64 runs (166 atoms): 2,256 to 5,454 s each on 4 vCPUs (AMD EPYC, Intel Xeon).", "r²SCAN relaxation in our DFT code, 128 runs (166 atoms): 138 to 1,035 s each on 16 vCPUs (AMD EPYC, Intel Xeon).", "HSE06 single point in our DFT code, 4 runs (166 atoms): 427 to 1,024 s each on 16 vCPUs (AMD EPYC, Intel Xeon)."]}